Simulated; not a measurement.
{"formula": "La4PdSn8", "space_group": "Pmm2", "property": "relaxed structure and formation energy", "method": {"name": "r²SCAN", "program": "dft", "known_error": "On alloys and other crystals with few anions or none in our tests, it missed measured formation enthalpies by 0.05 eV per atom and volumes by 1.5% on average. Its competing phases and elements may have used any of our builds. Put on one zero, their energies agreed within 0.13 meV per atom in nine of ten, but about one magnetic run in fifty ended in another state."}, "notes": ["A learned potential took the relaxation's first steps, and DFT finished it. No distortion of lower symmetry was looked for, except any that an order of spins or orbitals brings, so the crystal may be unstable against one.", "The values with spin–orbit coupling rest on a further run, with no atom moved. All the others leave it out.", "The hull is built from a list of measured and predicted phases of these elements, in the same method. Most of those were relaxed by a learned potential and then loosely by DFT, which in a few left the potential's cell as it was.", "In our tests the cohesive energies of 22 transition metals missed by 0.4 eV per atom on average, and a compound carries its elements' errors in proportion.", "The states at the Fermi level are averaged over about 0.1 eV.", "A label such as La1 counts that element's sites, in the structure's order.", "The formation energy is relative to double hcp La, fcc Pd (ferromagnetic in r²SCAN, unlike the real metal; the moments lower that metal by about 10 meV per Pd atom) and grey Sn.", "Our list of phases has no other structure of this formula, so none was compared.", "r²SCAN puts grey tin, the reference for Sn, about 0.1 eV per atom too far below white tin, the metal (against the real difference in Mehl et al., arXiv:2010.07168). So a metal's formation energy can be about 0.1 eV too high for each Sn atom, as our fit to measured intermetallics also finds, with a wide scatter. That changes its energy above the hull only where elemental Sn is a competing phase."], "values": {"formation_energy_eV_per_atom": -0.752, "energy_above_hull_meV_per_atom": 20, "cohesive_energy_eV_per_atom": 4.28, "band_gap_eV": 0.0, "states_at_fermi_level_per_eV_per_atom": 0.37, "unenhanced_sommerfeld_coefficient_mJ_per_K2_per_mol_of_atoms": 0.88, "density_g_per_cm3": 7.17, "volume_Å3_per_atom": 28.69, "magnetic_order": "none", "formation_energy_with_spin_orbit_eV_per_atom": -0.754, "band_gap_with_spin_orbit_eV": 0.0, "states_at_fermi_level_with_spin_orbit_per_eV_per_atom": 0.38, "dimensions_of_bonding": 3, "is_polar": true, "nearest_neighbours_Å": {"Pd–Sn": 2.62, "Sn–Sn": 2.9, "La–Sn": 3.32}, "neighbours": {"La1, La2 and La3": "10 Sn at 3.32 to 3.68 Å", "La4": "10 Sn at 3.42 to 3.79 Å and 4 Pd at 3.51 Å", "Pd": "5 Sn (1 at 2.62, 2 at 2.66 and 2 at 2.70 Å) and 4 La at 3.51 Å", "Sn1 and Sn8": "4 Sn at 3.21 Å and 4 La at 3.40 to 3.50 Å", "Sn2": "1 Pd at 2.62 Å, 2 Sn at 2.90 Å and 6 La (4 at 3.42 and 2 at 3.52 Å)", "Sn3 and Sn7": "2 Sn at 2.94 Å (100° apart) and 6 La at 3.32 to 3.68 Å", "Sn4 and Sn6": "2 Pd at 2.66 to 2.70 Å (115 to 116° apart), 4 Sn at 3.21 Å and 4 La at 3.33 to 3.66 Å", "Sn5": "2 Sn at 2.90 Å (102° apart) and 6 La (4 at 3.32 and 2 at 3.79 Å)"}, "lowest_mixture_of_other_formulas": [{"formula": "La3Sn5", "space_group": "Fdd2", "share_of_atoms": 0.41, "formation_energy_eV_per_atom": -0.801, "structure_is_by_analogy": true}, {"formula": "La2PdSn4", "space_group": "Pnma", "share_of_atoms": 0.359, "formation_energy_eV_per_atom": -0.807, "structure_is_by_analogy": true}, {"formula": "La2PdSn6", "space_group": "Cmce", "share_of_atoms": 0.231, "formation_energy_eV_per_atom": -0.668, "structure_is_by_analogy": true}], "energy_above_that_mixture_meV_per_atom": 20}, "structure": {"cell": {"a": 4.495, "b": 4.574, "c": 18.14}, "sites": [["La", "1a", 0, 0, 0], ["La", "1b", 0, 0.5, 0.4936], ["La", "1c", 0.5, 0, 0.2065], ["La", "1d", 0.5, 0.5, 0.707], ["Pd", "1a", 0, 0, 0.7858], ["Sn", "1a", 0, 0, 0.3543], ["Sn", "1a", 0, 0, 0.6414], ["Sn", "1b", 0, 0.5, 0.1587], ["Sn", "1b", 0, 0.5, 0.8645], ["Sn", "1c", 0.5, 0, 0.5403], ["Sn", "1c", 0.5, 0, 0.8646], ["Sn", "1d", 0.5, 0.5, 0.0544], ["Sn", "1d", 0.5, 0.5, 0.3456]], "relaxed_in": "r²SCAN", "before_relaxation": {"source": "a calculated one from the Alexandria database", "space_group": "Pmm2", "cell": {"a": 4.533, "b": 4.624, "c": 17.65}, "sites": [["La", "1a", 0, 0, 0], ["La", "1b", 0, 0.5, 0.4884], ["La", "1c", 0.5, 0, 0.1988], ["La", "1d", 0.5, 0.5, 0.6993], ["Pd", "1a", 0, 0, 0.782], ["Sn", "1a", 0, 0, 0.3461], ["Sn", "1a", 0, 0, 0.6331], ["Sn", "1b", 0, 0.5, 0.1606], ["Sn", "1b", 0, 0.5, 0.8619], ["Sn", "1c", 0.5, 0, 0.525], ["Sn", "1c", 0.5, 0, 0.8632], ["Sn", "1d", 0.5, 0.5, 0.0467], ["Sn", "1d", 0.5, 0.5, 0.3406]]}}, "notes_on_the_results": {"notes": ["The relaxed crystal is itself among the listed phases, one from Alexandria.", "No lower state came from starting with parallel spins."]}, "run_times": {"relaxation_and_ground_state": ["The learned potential PET-MAD, first guess at the structure, which DFT may not use (13 atoms): 18 s on 4 vCPUs (AMD EPYC).", "r²SCAN single point, 4 runs (13 atoms): from 34 s (80 k-points, light settings) to 54 s (80 k-points, spin-polarised, light settings) on 4 vCPUs, summing to 2.9 min.", "r²SCAN single point (13 atoms, 224 k-points): 19 s on 16 vCPUs (AMD EPYC).", "r²SCAN relaxation, 2 runs (13 atoms): 30 s (98 k-points, 6 steps) and 40 s (224 k-points, 5 steps) on 16 vCPUs (AMD EPYC).", "r²SCAN single point with band energies (13 atoms, 140 k-points, bands at 138 k-points): 30 s on 16 vCPUs (AMD EPYC).", "r²SCAN single point with density of states (13 atoms, 50 k-points, 400-point k-mesh for the density of states): 21 s on 16 vCPUs (AMD EPYC).", "r²SCAN+SOC single point with density of states (13 atoms, 50 k-points, 400-point k-mesh for the density of states): 82 s on 16 vCPUs (AMD EPYC).", "Together these used 72 vCPU-minutes."]}}